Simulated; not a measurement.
{"formula": "Ca2MgCu3As4", "space_group": "P-4m2", "property": "relaxed structure and formation energy", "method": {"name": "r²SCAN", "program": "dft", "known_error": "On compounds other than oxides and halides in our tests, it missed measured formation enthalpies by 0.06 eV per atom and volumes by 1.6% on average. Its competing phases and elements may have used any of our builds. Put on one zero, their energies agreed within 0.13 meV per atom in nine of ten, but about one magnetic run in fifty ended in another state."}, "notes": ["A learned potential took the relaxation's first steps, and DFT finished it. No distortion of lower symmetry was looked for, except any that an order of spins or orbitals brings, so the crystal may be unstable against one.", "The hull is built from a list of measured and predicted phases of these elements, in the same method. Most of those were relaxed by a learned potential and then loosely by DFT, which in a few left the potential's cell as it was.", "In our tests the cohesive energies of 22 transition metals missed by 0.4 eV per atom on average, and a compound carries its elements' errors in proportion.", "The states at the Fermi level are averaged over about 0.1 eV.", "A label such as Cu1 counts that element's sites, in the structure's order.", "Our list of phases has no other structure of this formula, so none was compared."], "values": {"formation_energy_eV_per_atom": -0.665, "energy_above_hull_meV_per_atom": 58, "cohesive_energy_eV_per_atom": 3.57, "band_gap_eV": 0.0, "states_at_fermi_level_per_eV_per_atom": 0.13, "unenhanced_sommerfeld_coefficient_mJ_per_K2_per_mol_of_atoms": 0.31, "density_g_per_cm3": 5.29, "volume_Å3_per_atom": 18.67, "magnetic_order": "none", "dimensions_of_bonding": 3, "is_polar": false, "nearest_neighbours_Å": {"Cu–As": 2.39, "Mg–As": 2.61, "Ca–Cu": 3.21}, "neighbours": {"Ca": "6 Cu (4 at 3.21 and 2 at 3.49 Å), 8 As (4 at 3.21 and 4 at 3.25 Å) and 2 Mg at 3.49 Å", "Mg": "4 As at 2.61 Å, 4 Cu at 3.00 Å and 4 Ca at 3.49 Å [MgAs₄ tetrahedron]", "Cu1": "4 As at 2.61 Å, 4 Mg at 3.00 Å and 4 Ca at 3.49 Å [CuAs₄ tetrahedron]", "Cu2": "5 As (1 at 2.39 and 4 at 2.48 Å) and 4 Ca at 3.21 Å [distorted CuAs₅ square pyramid]", "As1 and As2": "4 Cu at 2.48 Å and 4 Ca at 3.21 Å", "As3": "3 Cu (1 at 2.39 and 2 at 2.61 Å), 2 Mg at 2.61 Å and 4 Ca at 3.25 Å"}, "shortest_distances_of_other_pairs_Å": {"Cu–Cu": 3.95}, "lowest_mixture_of_other_formulas": [{"formula": "Ca2Cu3As4", "space_group": "C222", "share_of_atoms": 0.54, "formation_energy_eV_per_atom": -0.649, "structure_is_from": "our own calculations"}, {"formula": "CaMg2As2", "space_group": "P-3m1", "share_of_atoms": 0.25, "formation_energy_eV_per_atom": -1.137, "structure_is_from": "the Materials Project"}, {"formula": "CaCu4As2", "space_group": "P4_2/mnm", "share_of_atoms": 0.21, "formation_energy_eV_per_atom": -0.422, "structure_is_by_analogy": true}], "energy_above_that_mixture_meV_per_atom": 58}, "structure": {"cell": {"a": 4.245, "c": 10.361}, "sites": [["Ca", "2g", 0, 0.5, 0.2674], ["Mg", "1a", 0, 0, 0], ["Cu", "1b", 0.5, 0.5, 0], ["Cu", "2g", 0, 0.5, 0.6236], ["As", "1c", 0.5, 0.5, 0.5], ["As", "1d", 0, 0, 0.5], ["As", "2g", 0, 0.5, 0.8539]], "relaxed_in": "r²SCAN", "before_relaxation": {"source": "a calculated one from the Alexandria database", "space_group": "P-4m2", "cell": {"a": 4.274, "c": 10.499}, "sites": [["Ca", "2g", 0, 0.5, 0.2666], ["Mg", "1a", 0, 0, 0], ["Cu", "1b", 0.5, 0.5, 0], ["Cu", "2g", 0, 0.5, 0.6254], ["As", "1c", 0.5, 0.5, 0.5], ["As", "1d", 0, 0, 0.5], ["As", "2g", 0, 0.5, 0.8537]]}}, "notes_on_the_results": {"notes": ["Through its 8 As, Ca shares faces with 4 Ca and 5 Cu, edges with 4 Ca, 2 Mg and 2 Cu, and corners with 4 Ca, 4 Mg and 8 Cu. Through its 4 As, Mg shares edges with 4 Ca and 4 Cu, and corners with 8 Ca, 4 Mg (Mg–As–Mg 109°) and 4 Cu. Through its 4 As, Cu1 shares edges with 4 Ca and 4 Mg, and corners with 8 Ca and 8 Cu (Cu–As–Cu 109 to 125°). Through its 5 As, Cu2 shares faces with 5 Ca, edges with 4 Cu, and corners with 4 Ca, 2 Mg and 6 Cu (Cu–As–Cu 118 to 125°).", "The formation energy is relative to fcc Ca, hcp Mg, fcc Cu and black As (not its usual form).", "No lower state came from starting with parallel spins."]}, "run_times": {"relaxation_and_ground_state": ["The learned potential PET-MAD, first guess at the structure, which DFT may not use (10 atoms): 13 s on 4 vCPUs (AMD EPYC).", "r²SCAN single point, 5 runs (10 atoms): from 12 s (196 k-points, light settings) to 31 s (486 k-points) on 4 vCPUs (AMD EPYC), summing to 98 s.", "r²SCAN relaxation (10 atoms, 196 k-points, 5 steps): 27 s on 4 vCPUs (AMD EPYC).", "r²SCAN single point with band energies (10 atoms, 256 k-points, bands at 126 k-points): 14 s on 16 vCPUs (AMD EPYC).", "Together these used 13 vCPU-minutes."]}}